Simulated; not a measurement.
{"formula": "FeBrCl2", "space_group": "Imma", "property": "orbital make-up of the electronic states", "method": {"name": "r²SCAN+U+rVV10 (U = 2.5 eV on Fe), with Löwdin's projections of the states", "program": "our DFT code", "known_error": "In our tests on eleven compounds of Cr to Ni, VASP's U, which acts on other orbitals than our DFT code's, gave the d states 1 to 9 points more of the valence edge, in one made the lowest empty state another band's, and moved the d states' centre up by up to 0.4 eV and the anion's p down by up to 0.6 in the five where those were compared, while another choice of orbitals often changes a share by 10 to 60% of itself."}, "notes": ["Our DFT code projects the states on free atoms' orbitals, made orthogonal by Löwdin's method, and our own script averages over energy, so counts and shares are approximate.", "A shell's centre is the mean energy of the middle 80% of its filled states, over all its element's atoms, and its marks are the means around their 10% and 90% points. Its count includes its share of the bonds, so a formally empty shell has one too.", "Energies are from the valence-band top, and states are counted down to −12 eV, or −17 for Br 4p and Cl 3p. A shell may have gaps between its marks, so its centre is a mean and needn't be a level. Weight in a distant band can pull a mark far out, and the centre too.", "The U lowers the filled states of the shell that it acts on and raises the empty ones, so these figures depend on its size.", "The shares of the highest filled and the lowest empty state are means over any states that are degenerate with them. Those within 0.3 eV can differ, since a flatter band nearby can outweigh that state.", "The rest of the states lies in shells that aren't named, such as most elements' outer s, or in no orbital, as between the atoms. Most metals' empty p shells aren't projected on, so their neighbours' counts and shares take in part of that weight.", "These states are calculated without spin–orbit coupling, which would split Br 4p.", "The remaining notes are on the crystal's structure and ground state.", "In our tests on five chlorides and bromides, the gap in r²SCAN with a U was up to 1.5 eV too narrow.", "r²SCAN+U+rVV10 can choose the wrong magnetic order, or give one to a crystal that really has none."], "caution": "The crystal's structure or ground state is in some doubt; see the notes after the results.", "values": {"filled_shells": {"Fe 3d": {"electrons_per_atom": 5.9, "centre_eV": -6.29, "lower_mark_eV": -7.2, "upper_mark_eV": -2.3}, "Br 4p": {"electrons_per_atom": 5.4, "centre_eV": -1.88, "lower_mark_eV": -3.8, "upper_mark_eV": -0.7}, "Cl 3p": {"electrons_per_atom": 5.5, "centre_eV": -2.98, "lower_mark_eV": -4.9, "upper_mark_eV": -1.4}}, "shares_within_0.3_eV_of_the_valence_band_top_percent": {"Br 4p": 75, "Fe 3d": 19, "Cl 3p": 5, "the rest": 1}, "shares_within_0.3_eV_of_the_conduction_band_bottom_percent": {"Fe 3d": 80, "Br 4p": 13, "Cl 3p": 6, "the rest": 1}, "shares_of_the_highest_filled_state_percent": {"Br 4p": 74, "Fe 3d": 17, "Cl 3p": 9, "the rest": 1}, "shares_of_the_lowest_empty_state_percent": {"Fe 3d": 86, "Br 4p": 9, "Cl 3p": 4, "the rest": 1}}, "structure": {"cell": {"a": 6.686, "b": 10.129, "c": 6.138}, "sites": [["Fe", "4e", 0, 0.25, 0.1548], ["Br", "4e", 0, 0.25, 0.7804], ["Cl", "8g", 0.25, 0.0935, 0.25]], "relaxed_in": "r²SCAN+U+rVV10 (U = 2.5 eV on Fe)", "starting_structure": "a calculated one from the Alexandria database"}, "ground_state": {"method": "r²SCAN+U+rVV10", "program": "our DFT code", "energy_above_hull_meV_per_atom": 67, "magnetic_order": "antiferromagnetic"}, "notes_on_the_results": {"notes": ["The remaining notes are on the crystal's structure and ground state.", "The crystal's relaxation moved far from the starting structure.", "The crystal's relaxation began in space group C2/c with 8 atoms in the primitive cell, and ended within 0.03 Å of the higher symmetry of space group Imma.", "In its magnetic order, a distortion strains the crystal by up to 0.3%, which is averaged out in the structure that is given."]}, "run_times": {"this_property": ["Our DFT code, r²SCAN+U+rVV10 single point with density of states (16 atoms, 48 k-points, 486-point k-mesh for the density of states, spin-polarised): 3.4 min on 16 vCPUs (Intel Xeon)."]}}